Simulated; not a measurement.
{"material": "amorphous SiO₂/largely crystalline HfO₂ with an oxide layer of U", "family": "dipole layers between amorphous silica and largely crystalline hafnia", "design": {"dopant": "U", "codopant": null, "share": 50}, "added_cations_1e14_per_cm2": {"U": 7.26}, "method": "Learned potentials made this structure. NEP89 quenched the two films, and PET-MAD relaxed them, and then, with every mass set to 25 u, melted the middle of the stack at 5000 K, held it at 3200 K for 4.5 ps, cooled it to 1400 K in 9 ps and then to 100 K, and relaxed it. r²SCAN at 500 eV (PAW, Γ point, dipole correction) then relaxed it for up to 12 steps, towards 0.12 eV/Å. Atoms tagged 0 stayed where the potentials put them, and those tagged 2 moved as one body. The undoped stacks' and crystalline oxides' values were calculated beforehand in the DFT code, with the same PAW files. A threshold shift is the vacuum step of a blank, which is the same stack with a layer of HfO₂, less this stack's.", "check_against_measurements": "This method missed its check: for six elements, differences between mean shifts were 0.32 V off, where 0.25 was allowed and predicting no change gives 0.44. That supports a large change's direction, and not its size. The other quantities are unchecked. No measured shift was compared for U.", "limits": "There is no silicon channel, gate metal or fixed charge, and the layer was put at the interface by hand. The potentials have no explicit long-range electrostatics. PET-MAD's energies favour large dipoles more than r²SCAN's do, so it probably exaggerates differences between layers. The slab's free faces can set its gap. The melt's height is fixed by an assumed volume for each oxide, which the added thickness mostly repeats.", "note": "This is one small glass. Its step scatters from glass to glass by 0.6 to 1.2 V, depending on the layer, so only the mean of many is a prediction. A state's shares are as the DFT code divides it among the atoms, and another division would give other shares.", "zero_of_the_shifts": "The blank only adds HfO₂ to HfO₂, which should shift nothing, yet its vacuum step lies 0.26 ± 0.05 V from that of the stack with no layer, for an unknown cause. So the zero of these shifts is unsure by about that much, and those from the blank were mostly more negative than the measured ones.", "threshold_shift_of_all_cells_V": {"mean": -0.264, "standard_error": 0.067, "cells": 119, "mean_from_the_stack_with_no_layer": -0.005}, "r2SCAN": {"vacuum_step_hafnia_less_silica_eV": -1.437, "slab_gap_eV": 1.647, "highest_filled_state_shares": {"O": 0.76, "Si": 0.01, "Hf": 0.01, "U": 0.22}, "lowest_empty_state_shares": {"O": 0.11, "Si": 0.0, "Hf": 0.0, "U": 0.89}, "threshold_shift_V": 0.171, "largest_force_left_eV_per_angstrom": 0.118, "dopants": {"U": {"effective_coordination_number": 4.31, "oxygen_bond_angstrom": 1.997, "share_of_its_oxygens_on_Si": 0.24, "share_of_its_oxygens_on_Hf": 0.47}}, "Si_O_Si_bridges": 43, "oxygens_on_one_Si": 10, "O_O_bonds": 0}, "structure_from_the_learned_potentials": {"cell_angstrom": [10.5, 10.5, 31.0], "elements": "O O Si O O O O O O Si Si O Si Si Si O O O Si O O O Si O O O Si Si O O Si O O O Si O Si O O Si O O O O O Si O Si O Si Si O O Si Si Si O O O O O Si O O O O Si Si O O O O Hf O O Hf Hf O O Hf O O O Hf O O O O O O O O O Hf O O O Hf Hf O O Hf O Hf O O Hf O Hf O Hf O O O Hf O Hf Hf O O O O O Hf Hf O Hf Hf Hf Hf O O O O O O Hf O O O O Hf O O O O O O O O O U O O O O U U U U O O U O O O O O O O U O O U O O", "tags": "01111011100000101111101111100001011011100010001001100011011011101101010121122121111122211211222211222111122221212111122222112112111111221122222211111111111111111111111111111111", "positions_angstrom": [[4.499, 5.243, 8.218], [2.06, 2.964, 9.89], [7.721, 5.423, 10.144], [8.488, 4.295, 10.94], [1.94, 9.858, 17.849], [5.368, 9.921, 8.048], [10.162, 3.198, 12.526], [5.342, 6.264, 12.638], [9.548, 5.739, 12.947], [0.792, 3.009, 8.869], [7.914, 2.068, 6.594], [8.447, 5.785, 8.728], [2.76, 0.124, 5.854], [0.438, 2.083, 6.084], [8.891, 7.043, 12.294], [2.792, 8.955, 5.44], [3.399, 0.72, 11.886], [10.104, 7.888, 11.667], [2.312, 5.499, 14.976], [7.806, 6.753, 11.087], [1.266, 9.821, 10.997], [0.823, 3.657, 5.699], [3.59, 8.145, 14.964], [6.458, 0.874, 10.009], [8.12, 1.796, 11.692], [9.009, 10.1, 10.967], [1.215, 10.325, 14.351], [3.788, 9.513, 8.241], [1.086, 4.467, 8.15], [6.609, 2.054, 5.589], [2.963, 7.455, 6.271], [2.892, 3.211, 12.381], [4.731, 3.863, 5.964], [0.174, 2.456, 17.281], [4.835, 5.655, 9.748], [4.02, 1.155, 5.435], [2.476, 4.028, 11.059], [5.573, 1.028, 16.6], [5.151, 8.38, 14.404], [8.201, 5.135, 7.27], [9.337, 1.757, 5.841], [6.716, 5.608, 6.702], [2.913, 1.895, 16.852], [8.079, 3.522, 7.298], [2.84, 0.066, 7.473], [6.01, 0.874, 8.464], [6.238, 4.863, 9.981], [5.057, 2.26, 6.122], [9.622, 5.495, 6.5], [9.212, 2.906, 11.239], [7.556, 0.378, 11.126], [3.342, 8.028, 7.748], [1.396, 0.926, 5.394], [5.08, 5.308, 6.689], [2.888, 9.84, 11.231], [0.276, 4.69, 12.789], [7.493, 1.018, 7.785], [7.919, 7.835, 13.32], [1.208, 4.976, 11.485], [1.676, 6.366, 6.288], [3.651, 5.009, 10.608], [3.126, 1.774, 13.088], [10.02, 2.643, 9.838], [4.261, 6.503, 5.891], [3.531, 9.75, 9.779], [5.662, 3.451, 18.197], [0.707, 5.04, 6.638], [10.352, 9.484, 11.711], [0.707, 1.94, 7.666], [3.907, 5.312, 19.874], [5.08, 1.998, 7.734], [8.897, 4.641, 18.052], [9.01, 4.828, 24.067], [9.221, 10.221, 18.404], [5.5, 2.362, 21.681], [3.759, 2.242, 25.173], [7.259, 2.242, 25.175], [4.315, 1.909, 14.143], [5.508, 6.191, 25.548], [8.858, 9.113, 20.122], [2.056, 10.401, 21.955], [1.658, 6.165, 16.334], [9.415, 7.422, 18.797], [5.518, 9.183, 20.209], [0.255, 8.965, 23.791], [9.012, 3.386, 25.597], [3.758, 8.964, 23.788], [0.294, 2.952, 19.946], [7.202, 6.924, 17.472], [3.763, 6.242, 23.589], [1.559, 7.553, 18.668], [6.184, 9.42, 18.013], [7.253, 8.963, 23.79], [9.003, 10.077, 24.074], [7.257, 6.244, 23.589], [9.004, 0.942, 25.547], [2.064, 5.225, 21.877], [0.368, 6.913, 21.573], [5.506, 10.08, 24.078], [7.263, 3.714, 23.781], [2.008, 3.384, 25.591], [2.131, 9.228, 19.966], [8.945, 7.53, 21.733], [5.427, 3.797, 20.241], [8.693, 4.976, 21.898], [0.259, 6.245, 23.588], [5.511, 4.83, 24.066], [5.508, 0.946, 25.554], [0.256, 7.487, 25.178], [2.491, 9.316, 14.571], [3.757, 7.488, 25.177], [1.877, 4.989, 18.418], [9.003, 8.632, 25.602], [5.502, 5.099, 21.931], [7.302, 1.299, 21.542], [9.092, 2.403, 21.697], [7.181, 6.547, 21.467], [0.257, 2.241, 25.171], [2.007, 6.188, 25.544], [3.761, 3.712, 23.779], [2.007, 0.942, 25.544], [0.255, 0.994, 23.588], [3.962, 7.876, 19.571], [2.064, 4.049, 20.205], [7.254, 7.488, 25.178], [7.867, 9.517, 15.749], [0.401, 1.35, 21.499], [2.007, 10.076, 24.072], [3.28, 6.585, 18.026], [3.839, 6.557, 21.48], [0.072, 5.497, 20.148], [5.455, 7.709, 21.736], [1.997, 2.494, 21.812], [1.037, 0.55, 19.774], [3.765, 0.994, 23.59], [2.007, 8.631, 25.6], [3.696, 1.286, 21.487], [2.251, 7.764, 21.547], [7.254, 0.994, 23.591], [0.259, 3.714, 23.777], [5.504, 8.635, 25.606], [2.011, 4.828, 24.066], [9.007, 6.19, 25.546], [5.51, 3.388, 25.592], [4.953, 5.659, 17.255], [3.34, 4.356, 15.437], [3.68, 7.907, 16.56], [8.107, 1.931, 17.188], [5.137, 7.2, 10.129], [7.344, 2.739, 19.986], [7.175, 7.998, 20.023], [4.473, 2.707, 16.136], [6.12, 3.642, 15.713], [0.266, 8.718, 20.598], [0.07, 9.869, 13.268], [5.545, 10.349, 21.952], [9.001, 3.976, 20.124], [6.777, 5.009, 17.386], [5.595, 7.962, 12.163], [7.268, 0.401, 17.603], [3.018, 6.762, 14.256], [3.642, 2.774, 19.976], [0.88, 0.851, 17.578], [3.566, 8.625, 12.056], [7.016, 5.248, 19.807], [1.787, 1.262, 13.853], [7.056, 5.97, 15.203], [3.854, 10.446, 19.981], [1.114, 4.812, 14.145], [6.552, 9.779, 11.882], [0.063, 6.377, 17.724], [0.394, 0.04, 15.705], [8.983, 10.379, 21.834], [7.468, 7.739, 15.487], [9.524, 7.026, 16.13], [7.136, 0.078, 19.969]]}, "structure_after_r2SCAN": {"cell_angstrom": [10.5, 10.5, 31.0], "elements": "O O Si O O O O O O Si Si O Si Si Si O O O Si O O O Si O O O Si Si O O Si O O O Si O Si O O Si O O O O O Si O Si O Si Si O O Si Si Si O O O O O Si O O O O Si Si O O O O Hf O O Hf Hf O O Hf O O O Hf O O O O O O O O O Hf O O O Hf Hf O O Hf O Hf O O Hf O Hf O Hf O O O Hf O Hf Hf O O O O O Hf Hf O Hf Hf Hf Hf O O O O O O Hf O O O O Hf O O O O O O O O O U O O O O U U U U O O U O O O O O O O U O O U O O", "tags": "01111011100000101111101111100001011011100010001001100011011011101101010121122121111122211211222211222111122221212111122222112112111111221122222211111111111111111111111111111111", "positions_angstrom": [[4.499, 5.243, 8.218], [2.04, 2.962, 9.916], [7.708, 5.428, 10.138], [8.475, 4.294, 10.922], [1.734, 9.897, 18.036], [5.368, 9.921, 8.048], [10.13, 3.191, 12.522], [5.333, 6.264, 12.68], [9.463, 5.713, 12.954], [0.792, 3.009, 8.869], [7.914, 2.068, 6.594], [8.447, 5.785, 8.728], [2.76, 0.124, 5.854], [0.438, 2.083, 6.084], [8.815, 7.033, 12.339], [2.792, 8.955, 5.44], [3.37, 0.719, 11.954], [10.026, 7.878, 11.711], [2.092, 5.559, 15.099], [7.743, 6.749, 11.116], [1.245, 9.79, 11.071], [0.823, 3.657, 5.699], [3.465, 8.151, 15.034], [6.44, 0.85, 10.012], [8.096, 1.798, 11.675], [9.002, 10.106, 10.97], [1.112, 10.324, 14.386], [3.788, 9.513, 8.241], [1.086, 4.467, 8.15], [6.609, 2.054, 5.589], [2.963, 7.455, 6.271], [2.833, 3.209, 12.421], [4.731, 3.863, 5.964], [-0.19, 2.41, 17.413], [4.804, 5.632, 9.758], [4.02, 1.155, 5.435], [2.437, 4.024, 11.092], [5.188, 1.089, 16.786], [5.036, 8.324, 14.468], [8.201, 5.135, 7.27], [9.337, 1.757, 5.841], [6.716, 5.608, 6.702], [2.538, 1.941, 16.981], [8.079, 3.522, 7.298], [2.84, 0.066, 7.473], [6.01, 0.874, 8.464], [6.222, 4.875, 9.987], [5.057, 2.26, 6.122], [9.622, 5.495, 6.5], [9.194, 2.902, 11.223], [7.54, 0.369, 11.131], [3.342, 8.028, 7.748], [1.396, 0.926, 5.394], [5.08, 5.308, 6.689], [2.866, 9.862, 11.244], [0.211, 4.688, 12.804], [7.493, 1.018, 7.785], [7.834, 7.786, 13.399], [1.181, 4.987, 11.528], [1.676, 6.366, 6.288], [3.634, 4.978, 10.631], [3.013, 1.772, 13.139], [10.011, 2.639, 9.83], [4.261, 6.503, 5.891], [3.501, 9.77, 9.786], [5.424, 3.516, 18.383], [0.707, 5.04, 6.638], [10.308, 9.468, 11.75], [0.707, 1.94, 7.666], [3.65, 5.432, 20.053], [5.08, 1.998, 7.734], [8.67, 4.682, 18.264], [8.761, 4.99, 24.247], [8.927, 10.279, 18.507], [5.25, 2.508, 21.875], [3.51, 2.403, 25.352], [7.01, 2.404, 25.354], [4.092, 1.931, 14.317], [5.259, 6.352, 25.728], [8.612, 9.233, 20.27], [1.779, 10.553, 22.119], [1.409, 6.277, 16.421], [9.202, 7.553, 18.867], [5.26, 9.297, 20.378], [0.006, 9.126, 23.971], [8.762, 3.547, 25.776], [3.509, 9.125, 23.968], [0.044, 3.074, 20.118], [6.915, 6.92, 17.567], [3.514, 6.404, 23.769], [1.284, 7.598, 18.816], [5.862, 9.48, 18.192], [7.004, 9.124, 23.97], [8.754, 10.238, 24.254], [7.008, 6.405, 23.769], [8.755, 1.104, 25.727], [1.804, 5.362, 22.042], [0.11, 7.031, 21.746], [5.257, 10.242, 24.257], [7.014, 3.875, 23.961], [1.759, 3.545, 25.77], [1.868, 9.352, 20.133], [8.693, 7.684, 21.898], [5.18, 3.924, 20.446], [8.489, 5.15, 22.084], [0.01, 6.406, 23.768], [5.262, 4.992, 24.246], [5.258, 1.107, 25.733], [0.006, 7.649, 25.357], [2.412, 9.338, 14.586], [3.508, 7.65, 25.357], [1.652, 5.066, 18.534], [8.754, 8.793, 25.782], [5.257, 5.244, 22.104], [7.033, 1.408, 21.705], [8.835, 2.57, 21.872], [6.934, 6.693, 21.646], [0.008, 2.402, 25.351], [1.757, 6.35, 25.724], [3.512, 3.874, 23.959], [1.758, 1.103, 25.724], [0.006, 1.155, 23.768], [3.697, 7.996, 19.713], [1.818, 4.174, 20.369], [7.004, 7.649, 25.358], [7.587, 9.519, 15.892], [0.15, 1.475, 21.661], [1.757, 10.237, 24.252], [3.06, 6.708, 18.166], [3.575, 6.69, 21.658], [-0.178, 5.623, 20.29], [5.195, 7.846, 21.898], [1.743, 2.632, 21.964], [0.72, 0.646, 19.914], [3.516, 1.155, 23.77], [1.758, 8.793, 25.78], [3.444, 1.423, 21.672], [1.994, 7.898, 21.717], [7.005, 1.155, 23.771], [0.01, 3.875, 23.957], [5.255, 8.796, 25.786], [1.762, 4.989, 24.246], [8.758, 6.352, 25.726], [5.26, 3.549, 25.772], [4.684, 5.693, 17.44], [3.074, 4.4, 15.623], [3.512, 7.952, 16.64], [7.73, 1.971, 17.252], [5.068, 7.183, 10.183], [7.088, 2.837, 20.165], [6.934, 8.107, 20.182], [4.147, 2.742, 16.294], [5.838, 3.701, 15.902], [0.01, 8.809, 20.737], [-0.027, 9.825, 13.32], [5.324, 10.497, 22.121], [8.746, 4.092, 20.318], [6.516, 5.009, 17.497], [5.554, 7.952, 12.168], [6.955, 0.432, 17.726], [2.871, 6.764, 14.358], [3.406, 2.899, 20.157], [0.614, 0.849, 17.688], [3.579, 8.645, 12.062], [6.804, 5.345, 19.993], [1.633, 1.25, 13.814], [6.874, 5.969, 15.278], [3.594, 10.557, 20.195], [0.979, 4.83, 14.202], [6.565, 9.773, 11.913], [-0.174, 6.425, 17.866], [0.322, 0.032, 15.764], [8.746, 10.538, 21.969], [7.257, 7.736, 15.553], [9.267, 7.049, 16.248], [6.875, 0.195, 20.105]]}, "run_times": ["melt and quench of 2 cells with the learned potential PET-MAD, 64 runs (176 atoms): 2,322 to 5,152 s each on 4 vCPUs (AMD EPYC, Intel Xeon).", "r²SCAN relaxation, 127 runs (176 atoms): 468 to 9,899 s each on 16 vCPUs (AMD EPYC, Intel Xeon).", "HSE06 single point, 4 runs (176 atoms): 691 to 1,403 s each on 16 vCPUs (AMD EPYC, Intel Xeon)."]}